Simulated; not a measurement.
{"formula": "Ge4Se3S", "space_group": "P-1", "property": "point defect", "of": {"defect": "N on S's site"}, "method": {"name": "HSE06 supercell at one k-point, with the atoms relaxed from where r²SCAN+rVV10 left them after a search in PBEsol, and corrected for its size, with r²SCAN+rVV10's changes of energy in a larger supercell of 144 atoms", "program": "VASP 6.6.1, with our DFT code for the band gap and the permittivities, and pydefect 0.10.1 for the correction", "known_error": "Only two deep acceptors' levels were checked, which were 0.06 and 0.13 eV deeper than measured; it binds localised holes less deeply than our study in r²SCAN, by up to 2 eV in the widest gaps; those tests had no larger supercell and no relaxation in the hybrid."}, "notes": ["Charges from +1 to −1 were calculated, in a supercell of 64 atoms whose images lie 11.8 Å apart. There, at one mean-value k-point, away from Γ, VASP relaxed 14 defect structures with PBEsol, and then, with r²SCAN+rVV10, the best at each charge that the defect held. A relaxation stops, often at its first step in the second functional, once it is predicted to gain under 4 meV more in the first or 8 meV in the second, and that gain is counted. One that runs out of steps may have up to 50 meV left. The size correction (after Kumagai and Oba) uses a static permittivity of 17 to 22 by axis.", "Only the nearest neighbours are listed, so longer bonds may be left out.", "The remaining notes are on the crystal's structure and ground state.", "The gap in r²SCAN+rVV10 is typically 20 to 30% too narrow, by our tests."], "values": {"host_band_gap_eV": 1.46, "stable_charges": [0, -1], "further_charges_may_be_stable": true, "transition_levels": [{"charges": "0/-1", "above_valence_band_eV": 0.11, "below_conduction_band_eV": 1.35}]}, "structure": {"cell": {"a": 5.877, "b": 5.877, "c": 11.481, "alpha": 101.78, "beta": 102.24, "gamma": 100.62}, "sites": [["Ge", "2i", 0.1279, 0.2457, 0.1247], ["Ge", "2i", 0.2415, 0.6162, 0.6207], ["Ge", "2i", 0.244, 0.8698, 0.3799], ["Ge", "2i", 0.3624, 0.255, 0.8678], ["Se", "2i", 0.2074, 0.6968, 0.1511], ["Se", "2i", 0.2975, 0.8065, 0.8499], ["Se", "2i", 0.3034, 0.2988, 0.3547], ["S", "2i", 0.1889, 0.2113, 0.6501]], "relaxed_in": "r²SCAN+rVV10", "starting_structure": "an ordered model of a disordered alloy, made by putting other elements into a structure from the Materials Project or the Crystallography Open Database and relaxing it with the learned potential PET-OMat"}, "ground_state": {"method": "r²SCAN+rVV10", "program": "our DFT code", "energy_above_hull_meV_per_atom": 31, "magnetic_order": "none"}, "notes_on_the_results": {"notes": ["VASP then relaxed the perfect cell and four of the defect's structures in HSE06, on the same lattice but without dispersion forces. The perfect cell's atoms moved by up to 0.02 Å, which gained 0.02 eV, and the defect's structures were given the same moves beforehand. The valence-band top is the perfect cell's highest level, moved by r²SCAN's step from its k-point to the true top. The gap of 1.46 eV is HSE06's by our DFT code on r²SCAN's structure, plus the 0.01 eV by which relaxing widened it at the cell's k-point.", "With r²SCAN+rVV10, VASP also relaxed the states that are stable or nearly so in a larger supercell, of 144 atoms whose images lie 15.6 Å apart, and corrected them likewise. That changed their energies by +0.01 eV at 0 and −0.03 eV at −1. HSE06 wasn't run in that cell, and its energies at those charges are given the same changes.", "As the Fermi level rises through the gap, the defect's charge goes from 0 to −1. (0/−1) lies 0.11 eV above the valence-band top and 1.35 eV below the conduction-band bottom. No positive state was found to be stable in the gap (but no starting structure put a second hole into the first one's distortion).", "Counting from the valence-band top, the study from r²SCAN+rVV10's energies, in HSE06's gap of 1.45 eV on r²SCAN's structure, has (0/−1) at 0.17 eV. That study's energy at a charge of 0 isn't plain r²SCAN's, whose self-interaction tends to spread a carrier. The trapped hole's energy is taken from its orbital, as calculated in the same structure without that carrier.", "At a charge of −1, it has 3 Ge at 1.93 Å, where S had 3 Ge at 2.43 Å, and lies 0.4 Å off the site. At a charge of 0, with one unpaired electron and 41% of the atoms' spin on one Ge and one N, it has 3 Ge at 1.88 to 1.95 Å, where S had 3 Ge at 2.43 Å, and lies 0.5 Å off the site.", "The defect's own relaxation in HSE06 gained 0.01 eV at +1, 0.01 eV at 0 and 0.01 eV at −1."]}, "run_times": {"this_property": ["Our DFT code, r²SCAN single point (16 atoms, 32 k-points): 13 s on 4 vCPUs (AMD EPYC).", "Our DFT code, r²SCAN single point (16 atoms, 140 k-points): 18 s on 16 vCPUs (AMD EPYC).", "Our DFT code, r²SCAN single point with band energies, 3 runs (16 atoms): from 8 s (60 k-points, bands at 4 k-points) to 20 s (32 k-points, bands at 133 k-points) on 16 vCPUs (AMD EPYC), summing to 41 s.", "Our DFT code, r²SCAN single point with band energies (16 atoms, 32 k-points, bands at 15 k-points): 17 s on 4 vCPUs (AMD EPYC).", "Our DFT code, HSE06 single point with band energies (16 atoms, 60 k-points, bands at 9 k-points): 6.8 min on 32 vCPUs (AMD EPYC).", "Our DFT code, r²SCAN DFPT Γ-point phonons, permittivity and Born charges with their ground state (16 atoms, 84 k-points, 216-point k-mesh for the density and further k-points of its own for the field's response): 7.6 min on 16 vCPUs (AMD EPYC).", "pydefect, finite-size charge corrections, 23 runs: 2 to 6 s each on 4 vCPUs (AMD EPYC), summing to 73 s.", "Its runs, timed or not, include those on the perfect crystal, and the semilocal search for the defect's structures."]}}